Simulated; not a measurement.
{"formula": "Bi2WO6", "space_group": "P4_2/mnm", "property": "Bader charges", "method": {"name": "r²SCAN, with Bader's analysis of the density", "program": "our DFT code", "known_error": "In our tests on over 100 crystals, our DFT code's and VASP's mean charges of an element differed by 0.01 e in the median, and by about 0.3 e at most, in perchlorates, where our DFT code's match a calculation with all the electrons."}, "notes": ["A Bader charge is not an oxidation state: in a salt it's usually smaller, and in an alloy it also counts how the atoms share the space.", "Our own script averages the atoms' charges, and gives any maximum of the density on a bond between two like atoms of a non-metal or metalloid to those atoms.", "The values leave out spin–orbit coupling.", "The remaining notes are on the crystal's structure and ground state.", "The gap in r²SCAN is typically 20 to 30% too narrow, by our tests.", "With spin–orbit coupling a gap in r²SCAN is usually too narrow, so it needn't be nearer the real one than the gap without."], "caution": "The crystal's structure or ground state is in some doubt; see the notes after the results.", "structure": {"cell": {"a": 5.035, "c": 10.352}, "sites": [["Bi", "4e", 0, 0, 0.3363], ["W", "2a", 0, 0, 0], ["O", "4f", 0.2751, 0.2751, 0], ["O", "8j", 0.3189, 0.3189, 0.363]], "relaxed_in": "r²SCAN", "starting_structure": "a calculated one from the Alexandria database"}, "values": {"mean_charges_e": {"Bi": 2.05, "W": 3.13, "O": -1.21}, "mean_basin_volumes_Å3": {"Bi": 18.0, "W": 8.9, "O": 14.4}}, "ground_state": {"method": "r²SCAN", "program": "our DFT code", "energy_above_hull_meV_per_atom": 128, "magnetic_order": "none"}, "notes_on_the_results": {"notes": ["The remaining notes are on the crystal's structure and ground state.", "The crystal lies 128 meV per atom above another structure of this formula, a measured one (COD 2108252) in space group Pca2_1."]}, "run_times": {"this_property": ["Our DFT code, r²SCAN single point with Bader charges (18 atoms, 144 k-points): 22 s on 4 vCPUs (AMD EPYC)."]}}